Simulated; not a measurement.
{"formula": "Ca2NiGa3", "space_group": "P6_3/mmc", "property": "electric field gradients and quadrupole couplings", "method": {"name": "r²SCAN", "program": "our DFT code", "known_error": "In our tests on 74 crystals, 83 quadrupole couplings of various elements lay typically 10% from the measured ones, and within 25% four times in five, though small ones can be far off."}, "notes": ["The gradients are for atoms at rest. Vzz is the tensor's principal value of largest size. A coupling is the size of eQVzz/h, for the isotope's tabulated quadrupole moment Q (Stone, IAEA, INDC(NDS)-0833, 2021).", "The gradient at Ni is less sure than the known error says. In our repeats of gradients over 0.3 × 10²¹ V/m² that passed our other checks, our DFT code's and VASP's sizes differed by over a quarter at 17 of 48 sites of Ni and 12 of 44 of Ir, against 4% of all others."], "caution": "Some of these results are doubtful; see the notes after them.", "structure": {"cell": {"a": 5.541, "c": 8.399}, "sites": [["Ca", "4f", "1/3", "2/3", 0.0548], ["Ni", "2a", 0, 0, 0], ["Ga", "6h", 0.8408, 0.6816, 0.25]], "relaxed_in": "r²SCAN", "starting_structure": "a calculated one from the Alexandria database"}, "values": {"sites": {"Ca": {"Vzz_1e21_V_per_m2": 1.51, "asymmetry": 0.0, "isotope": "43Ca", "quadrupole_coupling_size_MHz": 1.49, "highest_NQR_line_MHz": 0.32}, "Ni": {"Vzz_1e21_V_per_m2": 1.71, "asymmetry": 0.0, "isotope": "61Ni", "quadrupole_coupling_size_MHz": 6.69, "highest_NQR_line_MHz": 3.35}, "Ga": {"Vzz_1e21_V_per_m2": -6.4, "asymmetry": 0.27, "Vzz_axis": "along c", "isotope": "69Ga", "quadrupole_coupling_size_MHz": 26.4, "highest_NQR_line_MHz": 13.4}}}, "ground_state": {"method": "r²SCAN", "program": "our DFT code", "energy_above_hull_meV_per_atom": 50, "magnetic_order": "none"}, "notes_on_the_results": {"notes": ["By Löwdin's projections, Ga's p orbital along the axis of Vzz holds 0.97 electrons, and the two across it 0.74 each on average. These counts move charge from anions to cations, so they compare only between sites with like neighbours, and to about 0.03 electron. In our tests such counts followed large changes of a gradient, but not always those of about 10%.", "At Ca and Ni, a coarser mesh of k-points may change the gradient by up to a quarter, or by 0.04 × 10²¹ V/m² where it is small.", "The remaining notes are on the crystal's structure and ground state.", "Another structure of this formula, one from Alexandria in space group Cm, lies 9 meV per atom below the crystal."]}, "run_times": {"this_property": ["Our DFT code, r²SCAN single point with electric field gradients (12 atoms, 1,152 k-points): 9 s on 16 vCPUs (AMD EPYC).", "Our DFT code, r²SCAN single point with electric field gradients (12 atoms, 486 k-points): 15 s on 4 vCPUs (AMD EPYC).", "Our DFT code, r²SCAN single point (12 atoms, 486 k-points): 32 s on 4 vCPUs (Intel Xeon).", "Together these used 5.5 vCPU-minutes."]}}